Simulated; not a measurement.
{"material": "amorphous Mg₀.₆Ca₀.₄O₁ on 4H-SiC", "family": "amorphous insulators on GaN and silicon carbide", "design": {"channel": "4H-SiC", "host": "Mg", "guest": "Ca", "share": 0.4, "nitrogen": 0}, "what": "one periodic stack of amorphous Mg₀.₆Ca₀.₄O₁ and 4H-SiC(0001), with two interfaces", "formula": "Ca23Mg34C120H24O69Si120", "method": "Quenched from the melt with the learned potential PET-MAD, and partly relaxed in r²SCAN with the channel's inner planes held. The barriers use this stack's line-up, HSE06 edges for the channel, and dielectric-dependent PBE0 edges for the vibrating glass. The channel is two mirrored halves, whose backs are capped with hydrogen and face each other across a gap.", "check_against_measurements": {"summary": "Barriers for holes were compared with 18 photoemission values from three groups, mostly of simple oxides on GaN. A change of insulator within one group's values was 0.63 eV off, against 1.03 eV for predicting no change, but among the metal oxides alone it was hardly better than predicting no change. Barriers for electrons failed the same check (1.6 eV off, no better than no change), and oxynitrides, the interface's own dipole and the other properties are unchecked.", "properties": {"barrier for holes": {"bar": "missed, with an error in a change of 0.63 eV, where 0.5 was allowed and predicting no change gives 1.03", "least_change_taken_as_resolved": "0.65 eV"}}, "failed": {"barrier for electrons": "an error in a change of 1.63 eV, against a bar of 0.50 and 1.60 for predicting no change"}}, "known_limit": "Against 12 measured cases on GaN and SiC, ten of this method's conduction edges were within about 0.8 eV, as often high as low. MgO's was about 3 eV too low, and that of an oxide of Al and Ti 1.5 eV too high. So a change in the barrier for electrons between insulators was no better than predicting none.", "caveats": ["By our own rule, a cell is partly crystallised if its cations' strongest Bragg peak is over half a perfect crystal's. Glassy ones have 0.15 to 0.4 of it, and some lie between.", "The hybrid's gaps of these glasses can miss those of real films by about 2 eV either way. Silica's is 9.9 eV against a measured 8.9 (Afanas'ev and Stesmans, 2000), and MgO's barriers on GaN are 2.3 eV for holes and 0.1 for electrons, against a measured 1.2 and 2.8 (Supardan and colleagues, 2019)."], "why_null": "On GaN, this method put the conduction edge about 3 eV too low for MgO, and 1.5 eV too high for an oxide of Al and Ti, so it gives no barrier for electrons for insulators like those.", "quench_ps": 13.8, "partly_crystallised": false, "strongest_bragg_peak_of_the_cations": 0.231, "barriers_ev": {"electrons": null, "holes": 3.179}, "r2scan_gap_at_one_k_point_ev": 0.779, "largest_force_left_ev_angstrom": 0.339, "structure_from_learned_potential": {"lattice_angstrom": [[9.228, 5.328, 0.0], [-9.228, 5.328, 0.0], [0.0, 0.0, 48.44]], "sites_fractional": [["Si", 0.9921, 0.4965, 0.567], ["Si", 0.1636, 0.8362, 0.5672], ["Si", 0.9993, 0.0025, 0.5681], ["Si", 0.172, 0.3426, 0.5672], ["Si", 0.3335, 0.6723, 0.565], ["Si", 0.3314, 0.169, 0.5665], ["Si", 0.5015, 0.4987, 0.5628], ["Si", 0.6615, 0.831, 0.5661], ["Si", 0.4999, 0.0079, 0.5659], ["Si", 0.6635, 0.3333, 0.5655], ["Si", 0.8306, 0.6685, 0.5662], ["Si", 0.836, 0.1664, 0.5669], ["C", 0.1624, 0.6673, 0.554], ["C", 0.3308, 0.0013, 0.5535], ["C", 0.1649, 0.1696, 0.5542], ["C", 0.3352, 0.5059, 0.5521], ["C", 0.4996, 0.8393, 0.5528], ["C", 0.4974, 0.3293, 0.5514], ["C", 0.6665, 0.6695, 0.552], ["C", 0.8321, 0.9983, 0.5538], ["C", 0.6693, 0.169, 0.5531], ["C", 0.8295, 0.5007, 0.5529], ["C", 0.9994, 0.8368, 0.5536], ["C", 0.0006, 0.3344, 0.5537], ["Si", 0.1654, 0.6667, 0.5144], ["Si", 0.3326, 0.0001, 0.5142], ["Si", 0.1659, 0.167, 0.5146], ["Si", 0.333, 0.5008, 0.5136], ["Si", 0.5002, 0.8346, 0.5138], ["Si", 0.4994, 0.3319, 0.5133], ["Si", 0.6672, 0.6677, 0.5135], ["Si", 0.8335, 0.9996, 0.5144], ["Si", 0.6674, 0.1671, 0.514], ["Si", 0.8326, 0.5, 0.514], ["Si", 0.0001, 0.8343, 0.5144], ["Si", 0.0001, 0.3334, 0.5144], ["C", 0.1667, 0.5, 0.5009], ["C", 0.3333, 0.8333, 0.5009], ["C", 0.1667, 1.0, 0.5009], ["C", 0.3333, 0.3333, 0.5009], ["C", 0.5, 0.6667, 0.5009], ["C", 0.5, 0.1667, 0.5009], ["C", 0.6667, 0.5, 0.5009], ["C", 0.8333, 0.8333, 0.5009], ["C", 0.6667, 1.0, 0.5009], ["C", 0.8333, 0.3333, 0.5009], ["C", 0.0, 0.6667, 0.5009], ["C", 0.0, 0.1667, 0.5009], ["Si", 0.1667, 0.5, 0.4618], ["Si", 0.3333, 0.8333, 0.4618], ["Si", 0.1667, 1.0, 0.4618], ["Si", 0.3333, 0.3333, 0.4618], ["Si", 0.5, 0.6667, 0.4618], ["Si", 0.5, 0.1667, 0.4618], ["Si", 0.6667, 0.5, 0.4618], ["Si", 0.8333, 0.8333, 0.4618], ["Si", 0.6667, 1.0, 0.4618], ["Si", 0.8333, 0.3333, 0.4618], ["Si", 0.0, 0.6667, 0.4618], ["Si", 0.0, 0.1667, 0.4618], ["C", 0.1667, 0.6667, 0.4488], ["C", 0.3333, 0.0, 0.4488], ["C", 0.1667, 0.1667, 0.4488], ["C", 0.3333, 0.5, 0.4488], ["C", 0.5, 0.8333, 0.4488], ["C", 0.5, 0.3333, 0.4488], ["C", 0.6667, 0.6667, 0.4488], ["C", 0.8333, 0.0, 0.4488], ["C", 0.6667, 0.1667, 0.4488], ["C", 0.8333, 0.5, 0.4488], ["C", 0.0, 0.8333, 0.4488], ["C", 0.0, 0.3333, 0.4488], ["Si", 0.1667, 0.6667, 0.4098], ["Si", 0.3333, 0.0, 0.4098], ["Si", 0.1667, 0.1667, 0.4098], ["Si", 0.3333, 0.5, 0.4098], ["Si", 0.5, 0.8333, 0.4098], ["Si", 0.5, 0.3333, 0.4098], ["Si", 0.6667, 0.6667, 0.4098], ["Si", 0.8333, 0.0, 0.4098], ["Si", 0.6667, 0.1667, 0.4098], ["Si", 0.8333, 0.5, 0.4098], ["Si", 0.0, 0.8333, 0.4098], ["Si", 0.0, 0.3333, 0.4098], ["C", 1.0, 0.5, 0.3969], ["C", 0.1667, 0.8333, 0.3969], ["C", 0.0, 0.0, 0.3969], ["C", 0.1667, 0.3333, 0.3969], ["C", 0.3333, 0.6667, 0.3969], ["C", 0.3333, 0.1667, 0.3969], ["C", 0.5, 0.5, 0.3969], ["C", 0.6667, 0.8333, 0.3969], ["C", 0.5, 1.0, 0.3969], ["C", 0.6667, 0.3333, 0.3969], ["C", 0.8333, 0.6667, 0.3969], ["C", 0.8333, 0.1667, 0.3969], ["Si", 1.0, 0.5, 0.3578], ["Si", 0.1667, 0.8333, 0.3578], ["Si", 0.0, 0.0, 0.3578], ["Si", 0.1667, 0.3333, 0.3578], ["Si", 0.3333, 0.6667, 0.3578], ["Si", 0.3333, 0.1667, 0.3578], ["Si", 0.5, 0.5, 0.3578], ["Si", 0.6667, 0.8333, 0.3578], ["Si", 0.5, 1.0, 0.3578], ["Si", 0.6667, 0.3333, 0.3578], ["Si", 0.8333, 0.6667, 0.3578], ["Si", 0.8333, 0.1667, 0.3578], ["C", 0.1667, 0.6667, 0.3448], ["C", 0.3333, 0.0, 0.3448], ["C", 0.1667, 0.1667, 0.3448], ["C", 0.3333, 0.5, 0.3448], ["C", 0.5, 0.8333, 0.3448], ["C", 0.5, 0.3333, 0.3448], ["C", 0.6667, 0.6667, 0.3448], ["C", 0.8333, 0.0, 0.3448], ["C", 0.6667, 0.1667, 0.3448], ["C", 0.8333, 0.5, 0.3448], ["C", 0.0, 0.8333, 0.3448], ["C", 0.0, 0.3333, 0.3448], ["H", 0.1667, 0.6667, 0.3227], ["H", 0.3333, 0.0, 0.3227], ["H", 0.1667, 0.1667, 0.3227], ["H", 0.3333, 0.5, 0.3227], ["H", 0.5, 0.8333, 0.3227], ["H", 0.5, 0.3333, 0.3227], ["H", 0.6667, 0.6667, 0.3227], ["H", 0.8333, 0.0, 0.3227], ["H", 0.6667, 0.1667, 0.3227], ["H", 0.8333, 0.5, 0.3227], ["H", 0.0, 0.8333, 0.3227], ["H", 0.0, 0.3333, 0.3227], ["Si", 0.0037, 0.5031, 0.0001], ["Si", 0.1643, 0.835, 0.001], ["Si", 0.001, 0.0023, 0.9985], ["Si", 0.1685, 0.3384, 0.9989], ["Si", 0.3401, 0.6687, 0.9992], ["Si", 0.3338, 0.1692, 0.9989], ["Si", 0.4993, 0.5007, 0.9999], ["Si", 0.6707, 0.8337, 0.9995], ["Si", 0.501, 0.0019, 0.0005], ["Si", 0.6689, 0.3344, 0.9983], ["Si", 0.836, 0.667, 0.9998], ["Si", 0.8357, 0.1692, 0.9994], ["C", 0.171, 0.6691, 0.0126], ["C", 0.3334, 0.0022, 0.013], ["C", 0.167, 0.1695, 0.0121], ["C", 0.3342, 0.501, 0.0133], ["C", 0.5042, 0.8352, 0.0127], ["C", 0.5021, 0.3341, 0.0121], ["C", 0.6688, 0.667, 0.0128], ["C", 0.835, 0.0016, 0.0123], ["C", 0.6687, 0.1693, 0.0127], ["C", 0.8353, 0.5006, 0.0126], ["C", 0.9979, 0.8352, 0.0133], ["C", 0.0017, 0.3358, 0.0127], ["Si", 0.1677, 0.6669, 0.0517], ["Si", 0.3333, 0.0007, 0.0518], ["Si", 0.1666, 0.1672, 0.0513], ["Si", 0.3332, 0.4999, 0.0518], ["Si", 0.5007, 0.8334, 0.0517], ["Si", 0.5004, 0.3332, 0.0514], ["Si", 0.6672, 0.6669, 0.0517], ["Si", 0.8336, 0.0002, 0.0515], ["Si", 0.6671, 0.1675, 0.0516], ["Si", 0.8334, 0.4999, 0.0517], ["Si", 0.9992, 0.8338, 0.052], ["Si", 0.0004, 0.3337, 0.0517], ["C", 0.1667, 0.5, 0.0649], ["C", 0.3333, 0.8333, 0.0649], ["C", 0.1667, 1.0, 0.0649], ["C", 0.3333, 0.3333, 0.0649], ["C", 0.5, 0.6667, 0.0649], ["C", 0.5, 0.1667, 0.0649], ["C", 0.6667, 0.5, 0.0649], ["C", 0.8333, 0.8333, 0.0649], ["C", 0.6667, 1.0, 0.0649], ["C", 0.8333, 0.3333, 0.0649], ["C", 0.0, 0.6667, 0.0649], ["C", 0.0, 0.1667, 0.0649], ["Si", 0.1667, 0.5, 0.104], ["Si", 0.3333, 0.8333, 0.104], ["Si", 0.1667, 1.0, 0.104], ["Si", 0.3333, 0.3333, 0.104], ["Si", 0.5, 0.6667, 0.104], ["Si", 0.5, 0.1667, 0.104], ["Si", 0.6667, 0.5, 0.104], ["Si", 0.8333, 0.8333, 0.104], ["Si", 0.6667, 1.0, 0.104], ["Si", 0.8333, 0.3333, 0.104], ["Si", 0.0, 0.6667, 0.104], ["Si", 0.0, 0.1667, 0.104], ["C", 0.1667, 0.6667, 0.117], ["C", 0.3333, 0.0, 0.117], ["C", 0.1667, 0.1667, 0.117], ["C", 0.3333, 0.5, 0.117], ["C", 0.5, 0.8333, 0.117], ["C", 0.5, 0.3333, 0.117], ["C", 0.6667, 0.6667, 0.117], ["C", 0.8333, 0.0, 0.117], ["C", 0.6667, 0.1667, 0.117], ["C", 0.8333, 0.5, 0.117], ["C", 0.0, 0.8333, 0.117], ["C", 0.0, 0.3333, 0.117], ["Si", 0.1667, 0.6667, 0.1559], ["Si", 0.3333, 0.0, 0.1559], ["Si", 0.1667, 0.1667, 0.1559], ["Si", 0.3333, 0.5, 0.1559], ["Si", 0.5, 0.8333, 0.1559], ["Si", 0.5, 0.3333, 0.1559], ["Si", 0.6667, 0.6667, 0.1559], ["Si", 0.8333, 0.0, 0.1559], ["Si", 0.6667, 0.1667, 0.1559], ["Si", 0.8333, 0.5, 0.1559], ["Si", 0.0, 0.8333, 0.1559], ["Si", 0.0, 0.3333, 0.1559], ["C", 1.0, 0.5, 0.1688], ["C", 0.1667, 0.8333, 0.1688], ["C", 0.0, 0.0, 0.1688], ["C", 0.1667, 0.3333, 0.1688], ["C", 0.3333, 0.6667, 0.1688], ["C", 0.3333, 0.1667, 0.1688], ["C", 0.5, 0.5, 0.1688], ["C", 0.6667, 0.8333, 0.1688], ["C", 0.5, 1.0, 0.1688], ["C", 0.6667, 0.3333, 0.1688], ["C", 0.8333, 0.6667, 0.1688], ["C", 0.8333, 0.1667, 0.1688], ["Si", 1.0, 0.5, 0.2079], ["Si", 0.1667, 0.8333, 0.2079], ["Si", 0.0, 0.0, 0.2079], ["Si", 0.1667, 0.3333, 0.2079], ["Si", 0.3333, 0.6667, 0.2079], ["Si", 0.3333, 0.1667, 0.2079], ["Si", 0.5, 0.5, 0.2079], ["Si", 0.6667, 0.8333, 0.2079], ["Si", 0.5, 1.0, 0.2079], ["Si", 0.6667, 0.3333, 0.2079], ["Si", 0.8333, 0.6667, 0.2079], ["Si", 0.8333, 0.1667, 0.2079], ["C", 0.1667, 0.6667, 0.2209], ["C", 0.3333, 0.0, 0.2209], ["C", 0.1667, 0.1667, 0.2209], ["C", 0.3333, 0.5, 0.2209], ["C", 0.5, 0.8333, 0.2209], ["C", 0.5, 0.3333, 0.2209], ["C", 0.6667, 0.6667, 0.2209], ["C", 0.8333, 0.0, 0.2209], ["C", 0.6667, 0.1667, 0.2209], ["C", 0.8333, 0.5, 0.2209], ["C", 0.0, 0.8333, 0.2209], ["C", 0.0, 0.3333, 0.2209], ["H", 0.1667, 0.6667, 0.243], ["H", 0.3333, 0.0, 0.243], ["H", 0.1667, 0.1667, 0.243], ["H", 0.3333, 0.5, 0.243], ["H", 0.5, 0.8333, 0.243], ["H", 0.5, 0.3333, 0.243], ["H", 0.6667, 0.6667, 0.243], ["H", 0.8333, 0.0, 0.243], ["H", 0.6667, 0.1667, 0.243], ["H", 0.8333, 0.5, 0.243], ["H", 0.0, 0.8333, 0.243], ["H", 0.0, 0.3333, 0.243], ["Mg", 0.502, 0.8654, 0.618], ["O", 0.9995, 0.6913, 0.6505], ["O", 0.1459, 0.8341, 0.9681], ["Mg", 0.8013, 0.1876, 0.6735], ["Mg", 0.7471, 0.5801, 0.7389], ["O", 0.6873, 0.0197, 0.6466], ["O", 0.4883, 0.2173, 0.7227], ["Mg", 0.1825, 0.5256, 0.9445], ["O", 0.9591, 0.6677, 0.7437], ["Mg", 0.5012, 0.2924, 0.763], ["Mg", 0.0296, 0.6775, 0.9443], ["Ca", 0.9596, 0.9828, 0.6911], ["O", 0.3447, 0.8339, 0.8111], ["O", 0.4923, 0.6192, 0.837], ["Mg", 0.3127, 0.1833, 0.702], ["O", 0.8354, 0.1725, 0.9659], ["Ca", 0.9732, 0.637, 0.6941], ["O", 0.1946, 0.3668, 0.6003], ["Ca", 0.1493, 0.6488, 0.6246], ["O", 0.4996, 0.0037, 0.9671], ["O", 0.159, 0.8426, 0.6016], ["O", 0.7821, 0.812, 0.8025], ["Mg", 0.3982, 0.739, 0.8407], ["Ca", 0.4909, 0.6724, 0.7226], ["O", 0.0801, 0.3645, 0.7377], ["Ca", 0.8469, 0.8221, 0.9364], ["O", 0.6755, 0.4737, 0.7744], ["Mg", 0.0093, 0.225, 0.9005], ["O", 0.667, 0.7018, 0.7476], ["O", 0.6785, 0.3454, 0.9642], ["Ca", 0.5953, 0.1731, 0.8784], ["O", 0.9709, 0.7171, 0.8407], ["Ca", 0.9969, 0.9411, 0.8291], ["O", 0.3744, 0.8247, 0.652], ["Mg", 0.6788, 0.7969, 0.8358], ["Mg", 0.6959, 0.6584, 0.668], ["Mg", 0.4079, 0.7904, 0.7744], ["Mg", 0.8077, 0.9668, 0.6222], ["O", 0.5188, 0.6756, 0.6752], ["Ca", 0.4194, 0.5632, 0.6226], ["O", 0.1813, 0.6183, 0.7013], ["O", 0.644, 0.8236, 0.6003], ["O", 0.6325, 0.6061, 0.9167], ["Ca", 0.5017, 0.5135, 0.8788], ["O", 0.9082, 0.0094, 0.7376], ["O", 0.0601, 0.418, 0.9103], ["Mg", 0.6936, 0.9283, 0.8835], ["O", 0.3338, 0.1714, 0.6005], ["O", 0.7628, 0.2238, 0.712], ["O", 0.5023, 0.0229, 0.6005], ["Ca", 0.3178, 0.0127, 0.6316], ["O", 0.8394, 0.6599, 0.9653], ["Ca", 0.1323, 0.2299, 0.6359], ["O", 0.9748, 0.4881, 0.6003], ["O", 0.0947, 0.8998, 0.7922], ["Mg", 0.0905, 0.5992, 0.8929], ["O", 0.6763, 0.8288, 0.9651], ["Mg", 0.2618, 0.3877, 0.7517], ["Mg", 0.5673, 0.8816, 0.6731], ["Ca", 0.3003, 0.8749, 0.7063], ["O", 0.8077, 0.8426, 0.8684], ["O", 0.2101, 0.7137, 0.9239], ["Mg", 0.5156, 0.6701, 0.9426], ["O", 0.2966, 0.8569, 0.7521], ["Mg", 0.8766, 0.7052, 0.8756], ["Mg", 0.1469, 0.3911, 0.6974], ["Ca", 0.0587, 0.9121, 0.7476], ["O", 0.503, 0.5079, 0.9665], ["O", 0.5394, 0.8153, 0.9102], ["O", 0.5108, 0.4849, 0.5953], ["O", 0.8304, 0.6727, 0.5994], ["Ca", 0.8534, 0.3382, 0.9376], ["O", 0.4688, 0.1371, 0.7899], ["Ca", 0.5885, 0.0415, 0.8107], ["Mg", 0.3183, 0.6475, 0.6728], ["Mg", 0.7586, 0.8879, 0.7653], ["O", 0.7191, 0.294, 0.6563], ["O", 0.3535, 0.6614, 0.9658], ["O", 0.3444, 0.6909, 0.599], ["Mg", 0.2901, 0.949, 0.7863], ["O", 0.325, 0.3811, 0.7113], ["Mg", 0.6544, 0.4982, 0.9472], ["Ca", 0.5774, 0.0708, 0.739], ["O", 0.9298, 0.6336, 0.9072], ["Ca", 0.6584, 1.0, 0.9412], ["O", 0.3253, 0.1678, 0.9652], ["O", 0.8335, 0.1527, 0.6007], ["Ca", 0.8856, 0.6621, 0.7948], ["O", 0.1683, 0.3469, 0.9649], ["O", 0.5139, 0.8907, 0.7097], ["O", 0.0113, 0.5099, 0.9658], ["Ca", 0.1278, 0.5896, 0.7475], ["O", 0.3996, 0.027, 0.8984], ["O", 0.7337, 0.5418, 0.6985], ["Mg", 0.1874, 0.8254, 0.8404], ["O", 0.5734, 0.4832, 0.6477], ["O", 0.847, 0.855, 0.6532], ["Ca", 0.8036, 0.4983, 0.6293], ["Ca", 0.3221, 0.9831, 0.9429], ["O", 0.789, 0.1288, 0.9002], ["O", 0.3189, 0.209, 0.66], ["Ca", 0.3751, 0.2324, 0.821], ["Mg", 0.9151, 0.1897, 0.7266], ["O", 0.2218, 0.0298, 0.8462], ["Mg", 0.658, 0.3243, 0.6948], ["O", 0.6128, 0.9429, 0.7739], ["O", 0.1579, 0.9771, 0.7051], ["O", 0.4756, 0.2957, 0.8661], ["Mg", 0.1688, 0.1819, 0.9476], ["O", 0.0021, 0.0066, 0.9644], ["O", 0.5961, 0.9262, 0.8488], ["O", 0.6528, 0.3212, 0.5997], ["O", 0.248, 0.718, 0.8658], ["O", 0.2452, 0.4559, 0.6584], ["Mg", 0.9683, 0.8183, 0.6238], ["Mg", 0.2894, 0.124, 0.8825], ["Mg", 0.6891, 0.1791, 0.6207], ["Mg", 0.3667, 0.8231, 0.8985], ["O", 0.9867, 0.2004, 0.6832], ["O", 0.1542, 0.164, 0.9061], ["O", 0.3562, 0.3332, 0.78], ["Mg", 0.4102, 0.4251, 0.6732], ["Ca", 0.5347, 0.5748, 0.7873], ["O", 0.9934, 0.0001, 0.603], ["Mg", 0.4936, 0.3348, 0.6194], ["O", 0.35, 0.5992, 0.7622]]}, "structure_after_r2scan": {"lattice_angstrom": [[9.228, 5.328, 0.0], [-9.228, 5.328, 0.0], [0.0, 0.0, 48.44]], "sites_fractional": [["Si", 0.9926, 0.4936, 0.5667], ["Si", 0.1622, 0.8323, 0.5673], ["Si", 0.9969, 0.997, 0.5679], ["Si", 0.1698, 0.3378, 0.5669], ["Si", 0.3323, 0.6677, 0.5648], ["Si", 0.3283, 0.1651, 0.5664], ["Si", 0.5019, 0.4996, 0.5627], ["Si", 0.6611, 0.8281, 0.5657], ["Si", 0.4991, 0.0031, 0.566], ["Si", 0.6652, 0.3286, 0.5649], ["Si", 0.8296, 0.6639, 0.566], ["Si", 0.8356, 0.162, 0.5671], ["C", 0.162, 0.6646, 0.554], ["C", 0.3303, 0.9988, 0.5539], ["C", 0.1629, 0.1655, 0.5542], ["C", 0.3337, 0.5017, 0.5521], ["C", 0.4983, 0.8357, 0.5527], ["C", 0.4972, 0.3277, 0.5522], ["C", 0.6671, 0.6675, 0.5517], ["C", 0.8317, 0.9955, 0.5537], ["C", 0.6685, 0.1643, 0.5531], ["C", 0.8295, 0.4972, 0.5527], ["C", 0.9984, 0.8329, 0.5537], ["C", 0.9994, 0.3309, 0.5537], ["Si", 0.1653, 0.6663, 0.5143], ["Si", 0.3325, 0.9995, 0.5142], ["Si", 0.1655, 0.1661, 0.5145], ["Si", 0.3328, 0.5002, 0.5135], ["Si", 0.5, 0.8341, 0.5138], ["Si", 0.4993, 0.3317, 0.5135], ["Si", 0.6674, 0.6675, 0.5134], ["Si", 0.8334, 0.9991, 0.5143], ["Si", 0.6674, 0.166, 0.5139], ["Si", 0.8325, 0.4994, 0.5139], ["Si", 0.9998, 0.8335, 0.5143], ["Si", 0.9999, 0.3327, 0.5144], ["C", 0.1667, 0.5, 0.5009], ["C", 0.3333, 0.8333, 0.5009], ["C", 0.1667, 1.0, 0.5009], ["C", 0.3333, 0.3333, 0.5009], ["C", 0.5, 0.6667, 0.5009], ["C", 0.5, 0.1667, 0.5009], ["C", 0.6667, 0.5, 0.5009], ["C", 0.8333, 0.8333, 0.5009], ["C", 0.6667, 1.0, 0.5009], ["C", 0.8333, 0.3333, 0.5009], ["C", 0.0, 0.6667, 0.5009], ["C", 0.0, 0.1667, 0.5009], ["Si", 0.1667, 0.5, 0.4618], ["Si", 0.3333, 0.8333, 0.4618], ["Si", 0.1667, 1.0, 0.4618], ["Si", 0.3333, 0.3333, 0.4618], ["Si", 0.5, 0.6667, 0.4618], ["Si", 0.5, 0.1667, 0.4618], ["Si", 0.6667, 0.5, 0.4618], ["Si", 0.8333, 0.8333, 0.4618], ["Si", 0.6667, 1.0, 0.4618], ["Si", 0.8333, 0.3333, 0.4618], ["Si", 0.0, 0.6667, 0.4618], ["Si", 0.0, 0.1667, 0.4618], ["C", 0.1667, 0.6667, 0.4488], ["C", 0.3333, 0.0, 0.4488], ["C", 0.1667, 0.1667, 0.4488], ["C", 0.3333, 0.5, 0.4488], ["C", 0.5, 0.8333, 0.4488], ["C", 0.5, 0.3333, 0.4488], ["C", 0.6667, 0.6667, 0.4488], ["C", 0.8333, 0.0, 0.4488], ["C", 0.6667, 0.1667, 0.4488], ["C", 0.8333, 0.5, 0.4488], ["C", 0.0, 0.8333, 0.4488], ["C", 0.0, 0.3333, 0.4488], ["Si", 0.1667, 0.6667, 0.4098], ["Si", 0.3333, 0.0, 0.4098], ["Si", 0.1667, 0.1667, 0.4098], ["Si", 0.3333, 0.5, 0.4098], ["Si", 0.5, 0.8333, 0.4098], ["Si", 0.5, 0.3333, 0.4098], ["Si", 0.6667, 0.6667, 0.4098], ["Si", 0.8333, 0.0, 0.4098], ["Si", 0.6667, 0.1667, 0.4098], ["Si", 0.8333, 0.5, 0.4098], ["Si", 0.0, 0.8333, 0.4098], ["Si", 0.0, 0.3333, 0.4098], ["C", 1.0, 0.5, 0.3969], ["C", 0.1667, 0.8333, 0.3969], ["C", 0.0, 0.0, 0.3969], ["C", 0.1667, 0.3333, 0.3969], ["C", 0.3333, 0.6667, 0.3969], ["C", 0.3333, 0.1667, 0.3969], ["C", 0.5, 0.5, 0.3969], ["C", 0.6667, 0.8333, 0.3969], ["C", 0.5, 1.0, 0.3969], ["C", 0.6667, 0.3333, 0.3969], ["C", 0.8333, 0.6667, 0.3969], ["C", 0.8333, 0.1667, 0.3969], ["Si", 1.0, 0.5, 0.3578], ["Si", 0.1667, 0.8333, 0.3578], ["Si", 0.0, 0.0, 0.3578], ["Si", 0.1667, 0.3333, 0.3578], ["Si", 0.3333, 0.6667, 0.3578], ["Si", 0.3333, 0.1667, 0.3578], ["Si", 0.5, 0.5, 0.3578], ["Si", 0.6667, 0.8333, 0.3578], ["Si", 0.5, 1.0, 0.3578], ["Si", 0.6667, 0.3333, 0.3578], ["Si", 0.8333, 0.6667, 0.3578], ["Si", 0.8333, 0.1667, 0.3578], ["C", 0.1667, 0.6667, 0.3448], ["C", 0.3333, 0.0, 0.3448], ["C", 0.1667, 0.1667, 0.3448], ["C", 0.3333, 0.5, 0.3448], ["C", 0.5, 0.8333, 0.3448], ["C", 0.5, 0.3333, 0.3448], ["C", 0.6667, 0.6667, 0.3448], ["C", 0.8333, 0.0, 0.3448], ["C", 0.6667, 0.1667, 0.3448], ["C", 0.8333, 0.5, 0.3448], ["C", 0.0, 0.8333, 0.3448], ["C", 0.0, 0.3333, 0.3448], ["H", 0.1667, 0.6667, 0.3227], ["H", 0.3333, 0.0, 0.3227], ["H", 0.1667, 0.1667, 0.3227], ["H", 0.3333, 0.5, 0.3227], ["H", 0.5, 0.8333, 0.3227], ["H", 0.5, 0.3333, 0.3227], ["H", 0.6667, 0.6667, 0.3227], ["H", 0.8333, 0.0, 0.3227], ["H", 0.6667, 0.1667, 0.3227], ["H", 0.8333, 0.5, 0.3227], ["H", 0.0, 0.8333, 0.3227], ["H", 0.0, 0.3333, 0.3227], ["Si", 0.0031, 0.5012, 0.0007], ["Si", 0.1622, 0.833, 0.0011], ["Si", 0.0023, 0.0035, 0.9999], ["Si", 0.1692, 0.3374, 0.9994], ["Si", 0.3367, 0.668, 0.0004], ["Si", 0.3347, 0.1678, 0.9989], ["Si", 0.5012, 0.5017, 0.9987], ["Si", 0.6711, 0.8351, 0.0003], ["Si", 0.5004, 0.0005, 0.0006], ["Si", 0.6686, 0.3333, 0.9979], ["Si", 0.8349, 0.6669, 0.9994], ["Si", 0.8355, 0.1686, 0.9993], ["C", 0.169, 0.6682, 0.0131], ["C", 0.3326, 0.0005, 0.0128], ["C", 0.169, 0.1697, 0.0124], ["C", 0.3358, 0.501, 0.0129], ["C", 0.5034, 0.8346, 0.0129], ["C", 0.5024, 0.3348, 0.0114], ["C", 0.6684, 0.6669, 0.0124], ["C", 0.8354, 0.0022, 0.0127], ["C", 0.6683, 0.1686, 0.0124], ["C", 0.8347, 0.5005, 0.0121], ["C", 0.9971, 0.8344, 0.0133], ["C", 0.0016, 0.3343, 0.0128], ["Si", 0.1672, 0.6668, 0.052], ["Si", 0.3331, 0.0003, 0.0518], ["Si", 0.1672, 0.1674, 0.0516], ["Si", 0.3338, 0.4997, 0.0518], ["Si", 0.5007, 0.8334, 0.0519], ["Si", 0.5004, 0.3335, 0.0512], ["Si", 0.667, 0.6665, 0.0517], ["Si", 0.8336, 0.0004, 0.0518], ["Si", 0.6671, 0.1675, 0.0516], ["Si", 0.8331, 0.4998, 0.0516], ["Si", 0.9988, 0.8334, 0.0521], ["Si", 0.0002, 0.3333, 0.0518], ["C", 0.1667, 0.5, 0.0649], ["C", 0.3333, 0.8333, 0.0649], ["C", 0.1667, 1.0, 0.0649], ["C", 0.3333, 0.3333, 0.0649], ["C", 0.5, 0.6667, 0.0649], ["C", 0.5, 0.1667, 0.0649], ["C", 0.6667, 0.5, 0.0649], ["C", 0.8333, 0.8333, 0.0649], ["C", 0.6667, 1.0, 0.0649], ["C", 0.8333, 0.3333, 0.0649], ["C", 0.0, 0.6667, 0.0649], ["C", 0.0, 0.1667, 0.0649], ["Si", 0.1667, 0.5, 0.104], ["Si", 0.3333, 0.8333, 0.104], ["Si", 0.1667, 1.0, 0.104], ["Si", 0.3333, 0.3333, 0.104], ["Si", 0.5, 0.6667, 0.104], ["Si", 0.5, 0.1667, 0.104], ["Si", 0.6667, 0.5, 0.104], ["Si", 0.8333, 0.8333, 0.104], ["Si", 0.6667, 1.0, 0.104], ["Si", 0.8333, 0.3333, 0.104], ["Si", 0.0, 0.6667, 0.104], ["Si", 0.0, 0.1667, 0.104], ["C", 0.1667, 0.6667, 0.117], ["C", 0.3333, 0.0, 0.117], ["C", 0.1667, 0.1667, 0.117], ["C", 0.3333, 0.5, 0.117], ["C", 0.5, 0.8333, 0.117], ["C", 0.5, 0.3333, 0.117], ["C", 0.6667, 0.6667, 0.117], ["C", 0.8333, 0.0, 0.117], ["C", 0.6667, 0.1667, 0.117], ["C", 0.8333, 0.5, 0.117], ["C", 0.0, 0.8333, 0.117], ["C", 0.0, 0.3333, 0.117], ["Si", 0.1667, 0.6667, 0.1559], ["Si", 0.3333, 0.0, 0.1559], ["Si", 0.1667, 0.1667, 0.1559], ["Si", 0.3333, 0.5, 0.1559], ["Si", 0.5, 0.8333, 0.1559], ["Si", 0.5, 0.3333, 0.1559], ["Si", 0.6667, 0.6667, 0.1559], ["Si", 0.8333, 0.0, 0.1559], ["Si", 0.6667, 0.1667, 0.1559], ["Si", 0.8333, 0.5, 0.1559], ["Si", 0.0, 0.8333, 0.1559], ["Si", 0.0, 0.3333, 0.1559], ["C", 1.0, 0.5, 0.1688], ["C", 0.1667, 0.8333, 0.1688], ["C", 0.0, 0.0, 0.1688], ["C", 0.1667, 0.3333, 0.1688], ["C", 0.3333, 0.6667, 0.1688], ["C", 0.3333, 0.1667, 0.1688], ["C", 0.5, 0.5, 0.1688], ["C", 0.6667, 0.8333, 0.1688], ["C", 0.5, 1.0, 0.1688], ["C", 0.6667, 0.3333, 0.1688], ["C", 0.8333, 0.6667, 0.1688], ["C", 0.8333, 0.1667, 0.1688], ["Si", 1.0, 0.5, 0.2079], ["Si", 0.1667, 0.8333, 0.2079], ["Si", 0.0, 0.0, 0.2079], ["Si", 0.1667, 0.3333, 0.2079], ["Si", 0.3333, 0.6667, 0.2079], ["Si", 0.3333, 0.1667, 0.2079], ["Si", 0.5, 0.5, 0.2079], ["Si", 0.6667, 0.8333, 0.2079], ["Si", 0.5, 1.0, 0.2079], ["Si", 0.6667, 0.3333, 0.2079], ["Si", 0.8333, 0.6667, 0.2079], ["Si", 0.8333, 0.1667, 0.2079], ["C", 0.1667, 0.6667, 0.2209], ["C", 0.3333, 0.0, 0.2209], ["C", 0.1667, 0.1667, 0.2209], ["C", 0.3333, 0.5, 0.2209], ["C", 0.5, 0.8333, 0.2209], ["C", 0.5, 0.3333, 0.2209], ["C", 0.6667, 0.6667, 0.2209], ["C", 0.8333, 0.0, 0.2209], ["C", 0.6667, 0.1667, 0.2209], ["C", 0.8333, 0.5, 0.2209], ["C", 0.0, 0.8333, 0.2209], ["C", 0.0, 0.3333, 0.2209], ["H", 0.1667, 0.6667, 0.243], ["H", 0.3333, 0.0, 0.243], ["H", 0.1667, 0.1667, 0.243], ["H", 0.3333, 0.5, 0.243], ["H", 0.5, 0.8333, 0.243], ["H", 0.5, 0.3333, 0.243], ["H", 0.6667, 0.6667, 0.243], ["H", 0.8333, 0.0, 0.243], ["H", 0.6667, 0.1667, 0.243], ["H", 0.8333, 0.5, 0.243], ["H", 0.0, 0.8333, 0.243], ["H", 0.0, 0.3333, 0.243], ["Mg", 0.4984, 0.8504, 0.6178], ["O", 0.9926, 0.6752, 0.6528], ["O", 0.139, 0.8268, 0.9681], ["Mg", 0.7993, 0.1581, 0.6741], ["Mg", 0.7282, 0.5299, 0.7396], ["O", 0.6722, 0.0002, 0.6475], ["O", 0.4794, 0.1808, 0.725], ["Mg", 0.1787, 0.5165, 0.9456], ["O", 0.9401, 0.6115, 0.7385], ["Mg", 0.484, 0.2444, 0.7648], ["Mg", 0.0214, 0.665, 0.9451], ["Ca", 0.9561, 0.9409, 0.6913], ["O", 0.3187, 0.7799, 0.8115], ["O", 0.4594, 0.5655, 0.8384], ["Mg", 0.3025, 0.1471, 0.7054], ["O", 0.8348, 0.169, 0.9656], ["Ca", 0.9302, 0.5391, 0.6905], ["O", 0.1909, 0.3561, 0.6002], ["Ca", 0.1494, 0.6479, 0.6247], ["O", 0.4975, 0.9983, 0.9671], ["O", 0.157, 0.8373, 0.602], ["O", 0.7512, 0.7547, 0.8059], ["Mg", 0.376, 0.6941, 0.8413], ["Ca", 0.4784, 0.6238, 0.7231], ["O", 0.0607, 0.3123, 0.739], ["Ca", 0.8595, 0.8456, 0.9396], ["O", 0.6601, 0.4235, 0.7765], ["Mg", 1.0, 0.2028, 0.9018], ["O", 0.6485, 0.6505, 0.7503], ["O", 0.678, 0.3413, 0.9636], ["Ca", 0.5909, 0.2027, 0.8852], ["O", 0.9308, 0.6508, 0.8467], ["Ca", 0.9596, 0.8747, 0.8346], ["O", 0.3642, 0.7846, 0.6516], ["Mg", 0.6496, 0.7398, 0.8398], ["Mg", 0.6825, 0.6268, 0.6674], ["Mg", 0.3835, 0.741, 0.7744], ["Mg", 0.8025, 0.9538, 0.6227], ["O", 0.512, 0.6457, 0.6759], ["Ca", 0.3942, 0.5387, 0.6233], ["O", 0.1553, 0.5579, 0.7006], ["O", 0.645, 0.8212, 0.5995], ["O", 0.6256, 0.5172, 0.9047], ["Ca", 0.4358, 0.4475, 0.8789], ["O", 0.8829, 0.9542, 0.739], ["O", 0.0713, 0.4, 0.9109], ["Mg", 0.6808, 0.907, 0.8836], ["O", 0.328, 0.1691, 0.601], ["O", 0.7395, 0.1689, 0.7121], ["O", 0.5012, 0.0139, 0.601], ["Ca", 0.3221, 0.007, 0.6309], ["O", 0.8358, 0.6624, 0.9643], ["Ca", 0.1392, 0.2004, 0.6327], ["O", 0.9775, 0.4856, 0.6001], ["O", 0.0595, 0.8258, 0.7957], ["Mg", 0.0797, 0.5729, 0.8941], ["O", 0.6778, 0.8334, 0.9655], ["Mg", 0.2451, 0.3428, 0.7523], ["Mg", 0.5525, 0.8505, 0.6738], ["Ca", 0.2528, 0.8133, 0.7065], ["O", 0.7918, 0.8088, 0.8717], ["O", 0.1993, 0.7047, 0.9235], ["Mg", 0.5048, 0.6789, 0.9468], ["O", 0.2661, 0.8027, 0.753], ["Mg", 0.8125, 0.6273, 0.8826], ["Mg", 0.1364, 0.3457, 0.6978], ["Ca", 0.0262, 0.8469, 0.7492], ["O", 0.5124, 0.5157, 0.9645], ["O", 0.5339, 0.7956, 0.9124], ["O", 0.5143, 0.4963, 0.5954], ["O", 0.8297, 0.6625, 0.5993], ["Ca", 0.8578, 0.3417, 0.9375], ["O", 0.4362, 0.0824, 0.7916], ["Ca", 0.557, 0.988, 0.8121], ["Mg", 0.309, 0.6089, 0.6743], ["Mg", 0.7351, 0.8381, 0.7675], ["O", 0.7523, 0.2979, 0.659], ["O", 0.3429, 0.662, 0.9668], ["O", 0.3403, 0.6804, 0.5987], ["Mg", 0.2591, 0.8915, 0.7874], ["O", 0.3182, 0.3471, 0.7127], ["Mg", 0.6575, 0.4909, 0.9443], ["Ca", 0.5489, 0.0152, 0.7385], ["O", 0.9033, 0.5607, 0.9108], ["Ca", 0.6563, 0.0017, 0.9411], ["O", 0.3275, 0.1633, 0.9651], ["O", 0.833, 0.1445, 0.601], ["Ca", 0.8504, 0.6045, 0.8004], ["O", 0.1727, 0.345, 0.9653], ["O", 0.4713, 0.8336, 0.7096], ["O", 0.0114, 0.5044, 0.9665], ["Ca", 0.1044, 0.5378, 0.7467], ["O", 0.4004, 0.0125, 0.8993], ["O", 0.7008, 0.4939, 0.699], ["Mg", 0.1535, 0.7692, 0.8409], ["O", 0.5622, 0.4484, 0.6471], ["O", 0.8326, 0.8304, 0.6527], ["Ca", 0.8057, 0.4874, 0.628], ["Ca", 0.3176, 0.9721, 0.9436], ["O", 0.7825, 0.1132, 0.8995], ["O", 0.3057, 0.1628, 0.6635], ["Ca", 0.3386, 0.1754, 0.821], ["Mg", 0.8973, 0.1376, 0.7268], ["O", 0.189, 0.9737, 0.8476], ["Mg", 0.6385, 0.2804, 0.6962], ["O", 0.5887, 0.8952, 0.7747], ["O", 0.1488, 0.9499, 0.7109], ["O", 0.4359, 0.2514, 0.8641], ["Mg", 0.1727, 0.1803, 0.9484], ["O", 0.0064, 0.0113, 0.9658], ["O", 0.5735, 0.8723, 0.849], ["O", 0.6564, 0.3117, 0.5994], ["O", 0.2339, 0.6839, 0.8669], ["O", 0.2409, 0.4143, 0.6596], ["Mg", 0.9629, 0.8058, 0.6242], ["Mg", 0.2643, 0.0773, 0.8822], ["Mg", 0.6915, 0.1685, 0.6214], ["Mg", 0.3599, 0.8052, 0.8983], ["O", 0.974, 0.1561, 0.6853], ["O", 0.1415, 0.1353, 0.9069], ["O", 0.3369, 0.2866, 0.7806], ["Mg", 0.402, 0.3811, 0.6735], ["Ca", 0.5119, 0.5268, 0.7887], ["O", 0.9901, 0.9904, 0.6031], ["Mg", 0.502, 0.337, 0.6142], ["O", 0.3323, 0.5521, 0.7624]]}, "definitions": "The barrier for holes is the channel's valence edge less the insulator's, and that for electrons is the insulator's conduction edge less the channel's. By our own rule, the glass's valence edge passes over one filled level for every 20 anions, which in oxides usually puts it 0.2 to 0.7 eV under the highest, and with nitrogen can put it further. Its conduction edge passes over up to as many empty levels that are spread over fewer than ten atoms.", "run_times": ["r²SCAN and HSE06 on the channel's crystal (8 atoms): 8 s on 16 vCPUs (Intel Xeon).", "melt, quench and vibrations of the glass with PET-MAD, 6 runs (120 atoms): 1,305 to 1,945 s each on 4 vCPUs (AMD EPYC, Intel Xeon).", "r²SCAN relaxation of the glass in the DFT code, 6 runs (120 atoms): 197 to 710 s each on 16 vCPUs (Intel Xeon).", "levels of the glass in the DFT code, once with HSE06 and twice with dielectric-dependent PBE0, 6 runs (120 atoms): 541 to 1,906 s each on 16 vCPUs (Intel Xeon).", "melt and quench of the insulator on the channel with PET-MAD, 10 runs (294 atoms): 985 to 1,802 s each on 16 vCPUs (AMD EPYC, Intel Xeon).", "r²SCAN relaxation of the stack in the DFT code, 10 runs (390 atoms): 245 to 599 s each on 16 vCPUs (Intel Xeon)."]}